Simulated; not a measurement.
{"formula": "YScCu4", "space_group": "Immm", "property": "electric field gradients and quadrupole couplings", "method": {"name": "r²SCAN", "program": "dft", "known_error": "In our tests on 74 crystals, 83 quadrupole couplings of various elements lay typically 10% from the measured ones, and within 25% four times in five, though small ones can be far off."}, "notes": ["The gradients are for atoms at rest. Vzz is the tensor's principal value of largest size. A coupling is the size of eQVzz/h, for the isotope's tabulated quadrupole moment Q (Stone, IAEA, INDC(NDS)-0833, 2021)."], "caution": "Some of these results are doubtful; see the notes after them.", "structure": {"cell": {"a": 4.108, "b": 6.729, "c": 7.322}, "sites": [["Y", "2a", 0, 0, 0], ["Sc", "2d", 0.5, 0, 0.5], ["Cu", "8l", 0, 0.2337, 0.335]], "relaxed_in": "r²SCAN", "starting_structure": "a calculated one from the Alexandria database"}, "values": {"sites": {"Y": {"Vzz_1e21_V_per_m2": -3.36, "asymmetry": 0.45}, "Sc": {"Vzz_1e21_V_per_m2": 1.23, "asymmetry": 0.91, "isotope": "45Sc", "quadrupole_coupling_size_MHz": 6.53, "highest_NQR_line_MHz": 1.27}, "Cu": {"Vzz_1e21_V_per_m2": 5.7, "asymmetry": 0.21, "Vzz_axis": "at 81° to its shortest bond (to Cu)", "isotope": "63Cu", "quadrupole_coupling_size_MHz": 30.3, "highest_NQR_line_MHz": 15.3}}}, "ground_state": {"method": "r²SCAN", "program": "dft", "energy_above_hull_meV_per_atom": 49, "magnetic_order": "none"}, "notes_on_the_results": {"notes": ["By Löwdin's projections, Cu's d orbitals hold 9.74 electrons, and dxy + dx²−y² − (dxz + dyz)/2 − dz² is −0.02, with z along the axis of Vzz. These counts move charge from anions to cations, so they compare only between sites with like neighbours, and to about 0.03 electron. A positive imbalance makes Vzz more positive, but uneven p orbitals, which aren't counted, often outweigh it.", "At Y and Sc, a coarser mesh of k-points may change the gradient by up to a quarter, or by 0.04 × 10²¹ V/m² where it is small.", "Where the asymmetry is near 1, Vzz's sign and axis say little."]}, "run_times": {"this_property": ["r²SCAN single point with electric field gradients, 2 runs (6 atoms): 13 s (2,048 k-points) and 21 s (4,320 k-points) on 16 vCPUs (AMD EPYC).", "r²SCAN single point (6 atoms, 1,008 k-points): 25 s on 4 vCPUs (AMD EPYC).", "Together these used 11 vCPU-minutes."]}}